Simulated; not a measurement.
{"step": "MoO2(acac)2* → MoO2(acac)* + acac*", "abbreviations": {"acac": "acetylacetonate, C5H7O2"}, "face": "Mo(111)", "about": "Part of a network of reactions for the thermal atomic layer deposition of Mo on itself. The slab was cut from the crystal at rev-vdW-DF2's lattice (a = 3.149 Å), and is 9.7 Å thick, with its lowest 50% of atoms held. In rev-vdW-DF2 its surface energy is 8% above that of the lowest face that was tried, (110). In rev-vdW-DF2's tests of this slab with Cl, CO and an adatom, a finer k-mesh than the energies' moved an energy of adsorption by up to 0.03 eV (1.5%), a wider cell (where the site was the same) by 0.010 eV (0.6%), and more held layers by 0.06 eV (3.7%), where the percentages are of those energies' mean size.", "method": "Plane-wave PAW DFT in our DFT code. rev-vdW-DF2 made the structures and vibrations, from starts that learned potentials proposed, and r²SCAN+rVV10, optB88-vdW and RPBE are single points on those structures. optB88-vdW is close kin to rev-vdW-DF2, so their agreement shows little, and RPBE has no dispersion, so it binds large fragments too weakly. A star marks what is adsorbed. Each fragment is alone in its cell on a clean face, where a film that grows is crowded and rough. Energies are electronic, with no zero-point energy unless they say so. The slab is Mo108, with its lowest 54 atoms held, in a cell of 1.55 nm² by 30 Å, with a dipole correction. Its k-mesh is 2×2 shifted for structures and 2×2 shifted for energies, which are extrapolated from a Gaussian smearing of 0.2 eV. Each energy had a search for lower electronic states. rev-vdW-DF2's also tested for a magnet, and the other methods have spin only where it found one. Wavenumbers are with the slab held still, so by the reduced mass the stretch of a bond to one of its atoms is too low, by up to about half where that atom is much the lighter. Reactants and products are each at their lowest found, and apart, from runs that aren't among those timed here. For a metal complex that any cycle doses, a whole silane, H2, O2, O3 and N2O, that is only among the forms in which it lands from the gas. Free molecules and solids were relaxed in rev-vdW-DF2 too, in cells and meshes of their own, and each method has one cutoff for them and the slab. Atoms count as bonded within 1.22 times the sum of their covalent radii plus 0.1 Å, and hollows of different stacking aren't told apart.", "search": "The learned potential PET-MAD began 32 scans, and refined the lowest, which it also tried at 24 other places. Another learned potential climbed from 32 copies of the lowest tops. DFT tried 2 of the lowest paths, and a lower one may exist. Moves between sites and conformers are taken to be faster than the step. One calculator jumped between all these structures, which is the likely cause of any warning on its trajectory's energy.", "known_errors": ["Against 15 barriers of small molecules on Ru, Rh, Ir and NiAl, derived from measurements (three are those of functionals that match molecular beams, one of them RPBE), the mean absolute error was 0.41 eV (46% of the mean size) in rev-vdW-DF2, 0.50 (55%) in r²SCAN+rVV10, 0.35 (39%) in optB88-vdW and 0.16 (18%) in RPBE. On average rev-vdW-DF2 put the 7 from the gas 0.56 eV (77%) too low, the 5 splittings on the surface 0.29 eV (31%) too low and the 3 recombinations 0.28 eV (22%) too high. In rev-vdW-DF2, 29 differences between them of over 0.2 eV (0.87 on average) were 58% off, and 86% had the right sign. So rev-vdW-DF2 missed our pass mark (0.2 eV and 25%, with differences under 50% off and 85% right in sign). RPBE met it. Trends between faces are barely tested. No measured case had a halogen, a precursor or a large ligand, or was on Mo or a silicide.", "In all 26 whole reactions that were checked against tabulated enthalpies (of metal halides, carbonyls and RuO₄), all four methods put the way from the gaseous precursor to the film too far uphill, by a mean 1.6 to 1.9 eV a molecule (47% to 57% of the mean size). Their spread doesn't show this error, and how it's shared among the steps is unknown.", "A random 162 steps were searched again on PET-MAD alone, about three times as hard and from another seed. In rev-vdW-DF2 its top was over 0.1 eV lower (about 14% of a typical barrier) in 24, and that much higher in 11. Only 10 of the lower ones were converged saddles that lead to the products, and those were at most 0.5 eV lower.", "As a test of the program alone, VASP made r²SCAN+rVV10 single points on the same structures for 1099 steps of smaller fragments without spin. Its barriers differed from our DFT code's by a mean 0.004 eV (0.6% of their mean size), and by at most 0.03."], "outcome": "On the lowest proposed path DFT found no saddle, and its start relaxed straight to the products. The top is no stationary point: DFT relaxed it with its reacting coordinates held where PET-MAD's path was highest, and with springs on any other bond within the adsorbate that was about to part.", "top_above_the_reactants_eV": {"rev-vdW-DF2": 0.2, "r²SCAN+rVV10": 0.17, "optB88-vdW": 0.17, "RPBE": 0.15, "range": "0.05 eV, 29% of their mean size (0.03 eV without RPBE)"}, "top_above_the_free_molecule_eV": {"rev-vdW-DF2": -6.78, "r²SCAN+rVV10": -7.66, "optB88-vdW": -6.7, "RPBE": -3.3, "range": "4.36 eV, 71% of their mean size (0.96 eV without RPBE)", "signs": "agree"}, "reaction_energy_eV": {"rev-vdW-DF2": -1.28, "r²SCAN+rVV10": -1.36, "optB88-vdW": -1.16, "RPBE": -0.98, "range": "0.38 eV, 32% of their mean size (0.20 eV without RPBE)", "signs": "agree"}, "rates": {"about": "By transition-state theory, at kT/h over the highest in free energy of the top and the two sides, with no tunnelling, diffusion or count of equivalent paths. Where two fragments meet, a constant is per site, and is to be multiplied by both coverages. The adsorbate's atoms vibrate harmonically on a rigid slab, with imaginary modes and those under 50 cm⁻¹ raised to that, which understates the entropy of what is loosely bound.", "°C": [200, 300, 400], "forward": {"rev-vdW-DF2_zero_point_change_to_the_top_eV": 0.07, "rev-vdW-DF2_prefactor_over_the_top_at_300_°C_per_s": "8.4e+12", "log10_rate_constant_per_s": {"rev-vdW-DF2": [10.1, 10.6, 11.0], "r²SCAN+rVV10": [10.3, 10.8, 11.1], "optB88-vdW": [10.4, 10.9, 11.2], "RPBE": [10.6, 11.0, 11.3], "range": [0.5, 0.4, 0.3], "range_without_RPBE": [0.3, 0.3, 0.2]}}, "backward": {"rev-vdW-DF2_zero_point_change_to_the_top_eV": 0.06, "rev-vdW-DF2_prefactor_over_the_top_at_300_°C_per_s": "2.1e+13", "log10_rate_constant_per_s": {"rev-vdW-DF2": [-3.1, -0.2, 1.8], "r²SCAN+rVV10": [-3.6, -0.7, 1.4], "optB88-vdW": [-1.5, 1.1, 2.9], "RPBE": [0.7, 2.9, 4.5], "range": [4.3, 3.6, 3.1], "range_without_RPBE": [2.1, 1.8, 1.5]}}, "from_the_gas": {"about": "Of an ideal gas that is trapped at every collision, and then either leaves or takes this step, on 15 sites a nm².", "collisions_per_site_and_s_at_10_Pa": [4500.0, 4100.0, 3700.0], "log10_chance_per_collision": {"rev-vdW-DF2": [0.0, 0.0, 0.0], "r²SCAN+rVV10": [0.0, 0.0, 0.0], "optB88-vdW": [0.0, 0.0, 0.0], "RPBE": [0.0, 0.0, 0.0], "range": [0.0, 0.0, 0.0], "range_without_RPBE": [0.0, 0.0, 0.0]}}}, "in_rev-vdW-DF2": {"apart": {"MoO2(acac)2*": "Mo to 6 Mo; C to 1 Mo (×5); H to 1 Mo (×3); O to 2 Mo (×3); O to 1 Mo (×2)", "MoO2(acac)*": "Mo to 7 Mo; C to 2 Mo; O to 1 Mo (×2); C to 1 Mo; O to 2 Mo (×2)", "acac*": "C to 2 Mo (×2); O to 2 Mo (×2); C to 1 Mo"}, "along_the_path": {"top": {"eV_against_the_top_on_the_structures_mesh": 0.0, "parting_Mo1–O29_Å": 2.69, "bonded": "Mo to 7 Mo; C to 1 Mo; O to 1 Mo (×3); C to 2 Mo; O to 2 Mo (×3)"}, "after": {"eV_against_the_top_on_the_structures_mesh": -1.15, "parting_Mo1–O29_Å": 3.69, "bonded": "Mo to 7 Mo; C to 1 Mo (×3); O to 1 Mo (×3); C to 2 Mo; O to 2 Mo (×3)"}}, "at_the_top": {"bonds_to_the_slab_Å": {"Mo1–Mo(s)": [2.6, 2.79, 2.85, 2.88, 3.05, 3.12, 3.17], "C6–Mo(s)": [2.29], "O7–Mo(s)": [2.17], "C10–Mo(s)": [2.35, 2.67], "O15–Mo(s)": [2.21], "O21–Mo(s)": [2.17, 2.19], "O29–Mo(s)": [2.21], "O30–Mo(s)": [2.03, 2.05], "O31–Mo(s)": [2.03, 2.04]}, "own_bonds_Å": {"C2–C6": 1.5, "Mo1–O7": 2.11, "C6–O7": 1.37, "C6–C8": 1.39, "C8–C10": 1.46, "C10–C11": 1.53, "Mo1–O15": 2.16, "C10–O15": 1.42, "C16–C20": 1.49, "C20–O21": 1.31, "C20–C22": 1.39, "C22–C24": 1.41, "C24–C25": 1.5, "C24–O29": 1.27, "Mo1–O30": 2.03, "Mo1–O31": 2.03}, "bader_charge_e": -3.19, "bader_charges_e": {"Mo1": 1.24, "C2": 0.04, "C6": 0.39, "O7": -1.09, "C8": -0.1, "C10": 0.22, "C11": -0.01, "O15": -1.07, "C16": -0.02, "C20": 0.64, "O21": -1.19, "C22": -0.04, "C24": 0.79, "C25": 0.01, "O29": -1.14, "O30": -1.04, "O31": -1.04}, "work_function_eV": {"clean": 4.27, "with_it": 3.45}, "d_band_centre_of_the_bonded_atoms_when_clean_eV": -0.17, "largest_move_of_a_slab_atom_Å": 0.3, "wavenumbers_cm-1": "25 45 77 83 99 113 119 132 139 150 156 159 172 174 188 189 200 205 215 221 246 255 265 289 307 388 389 403 418 423 437 438 449 453 498 514 518 530 538 559 617 642 657 770 801 827 860 923 928 941 983 992 997 1002 1006 1006 1016 1044 1167 1172 1194 1250 1300 1332 1338 1342 1352 1355 1391 1405 1406 1409 1419 1421 1422 1427 1466 1510 1540 2818 2856 2890 2908 2915 2938 2982 2990 3000 3016 3021 3028 3045 3111", "structure_Å": "Mo1 0.00 0.00 1.11; C2 3.55 1.74 3.19; H3 3.32 2.76 2.87; H4 4.63 1.57 3.09; H5 3.28 1.65 4.26; C6 2.77 0.73 2.39; O7 1.47 1.10 2.16; C8 3.27 -0.52 2.05; H9 4.35 -0.64 2.21; C10 2.58 -1.76 1.69; C11 3.04 -2.97 2.49; H12 2.57 -3.89 2.11; H13 2.76 -2.83 3.56; H14 4.15 -3.11 2.48; O15 1.16 -1.72 1.72; C16 -4.85 3.99 2.86; H17 -5.74 3.93 2.20; H18 -4.32 4.93 2.62; H19 -5.18 4.05 3.90; C20 -3.95 2.83 2.60; O21 -3.63 2.64 1.34; C22 -3.44 2.04 3.63; H23 -3.68 2.33 4.65; C24 -2.67 0.88 3.43; C25 -2.09 0.14 4.61; H26 -0.99 0.26 4.59; H27 -2.30 -0.93 4.53; H28 -2.47 0.53 5.57; O29 -2.39 0.38 2.29; O30 -1.25 -1.60 1.20; O31 -0.65 1.92 1.23; Mo(s) 0.02 -0.04 -1.49; Mo(s) -2.24 -1.36 -0.58; Mo(s) 2.30 -1.34 -0.61; Mo(s) -0.01 2.52 -0.60; Mo(s) 0.04 -2.69 0.08; Mo(s) -2.33 1.28 0.27; Mo(s) 2.40 1.24 0.20; Mo(s) 4.46 -2.67 0.02; Mo(s) -4.51 2.50 -0.67"}}, "notes": ["Whatever has over nine atoms other than H is in a wider cell than the rest. Each energy is taken against its own cell's clean slab."], "run_times": ["a search for a fragment's poses with the learned potential PET-MAD (139 atoms): 2,664 s on 16 vCPUs (Intel Xeon).", "a search for a step's saddles with the learned potential PET-MAD (139 atoms): 3,294 s on 16 vCPUs (Intel Xeon).", "rev-vdW-DF2 search for a saddle and its ends in our DFT code, with the learned potential PET-MAD choosing the steps, 2 runs (139 atoms): 1,730 to 11,681 s each on 16 vCPUs (Intel Xeon).", "rev-vdW-DF2 relaxation of a slab in our DFT code (108 atoms): 110 s on 16 vCPUs (AMD EPYC).", "rev-vdW-DF2 single point on a slab in our DFT code, with a search for lower electronic states, 3 runs (108 to 139 atoms): 114 to 2,594 s each on 16 vCPUs (AMD EPYC, Intel Xeon).", "r²SCAN+rVV10 single point on a slab in our DFT code, with a search for lower electronic states, 2 runs (108 to 139 atoms): 337 to 686 s each on 16 vCPUs (AMD EPYC).", "optB88-vdW single point on a slab in our DFT code, with a search for lower electronic states, 2 runs (108 to 139 atoms): 118 to 138 s each on 16 vCPUs (AMD EPYC, Intel Xeon).", "RPBE single point on a slab in our DFT code, with a search for lower electronic states, 2 runs (108 to 139 atoms): 93 to 94 s each on 16 vCPUs (AMD EPYC).", "searches for saddles and their ends with a learned potential, and not DFT (139 atoms): 56 s on one shared H100.", "rev-vdW-DF2 force constants of an adsorbate by finite differences in our DFT code, 6 runs (139 atoms): 1,522 to 3,778 s each on 16 vCPUs (AMD EPYC, Intel Xeon)."]}